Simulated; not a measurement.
{"formula": "CdS", "space_group": "F-43m", "property": "relaxed structure and ground state", "method": {"name": "r²SCAN+D3", "program": "dft", "in_general": "The crystal is relaxed with density functional theory in a plane-wave PAW code, using r²SCAN+D3, with spin. That is r²SCAN, a meta-GGA functional, with the D3(BJ) correction for dispersion forces. DFT starts from a learned potential's guess (PET-MAD or PET-OMat) where that lies near the starting structure, and from the starting structure too where the guess goes far. A few collinear magnetic orders are tried wherever a moment survives, and the relaxation keeps the starting symmetry unless such an order lowers it. All this is at 0 K, for perfectly ordered crystals, without zero-point energy, spin–orbit coupling or a Hubbard U. D3 adds an attraction between pairs of atoms, whose strength goes by their elements and their numbers of neighbours. It is used with Becke–Johnson damping and without its three-body term. D4 has one, but its pair terms differ too, since they depend on charges and have other fitted numbers. In the binding between layers, chains or molecules, that difference outweighed the triples in about half of 38 crystals that we compared. For some elements the pairs' strength can change abruptly with the number of neighbours, which put steps of up to 75 meV per atom in the energies of their measured crystals as we scaled the cells. Such steps turned up with Cr, Mn, Fe, Co, Ni, Ge, Mo, Tc, Ru, Pd, In, Sn, W, Re, Tl and Pb, though seldom with some of them."}, "values": {"volume_Å3_per_atom": 25.01, "density_g_per_cm3": 4.8, "formation_energy_eV_per_atom": -0.795, "band_gap_eV": 1.58, "least_direct_gap_eV": 1.58, "magnetic_order": "none"}, "structure": {"cell": {"a": 5.848}, "sites": [["Cd", "4a", 0, 0, 0], ["S", "4c", 0.25, 0.25, 0.25]], "relaxed_in": "r²SCAN+D3", "starting_structure": "a measured one from the Crystallography Open Database", "before_relaxation": {"space_group": "F-43m", "cell": {"a": 5.81}, "sites": [["Cd", "4a", 0, 0, 0], ["S", "4c", 0.25, 0.25, 0.25]]}}, "measured": ["Measured at an unlisted temperature: a = 5.810 Å (Angewandte Chemie (German Edition) 46, 538, 1933; COD 1011251). Cells that old were often given in kX units, and so may be 0.2% too short. The relaxed volume is 2.0% larger."], "notes_on_the_results": {"notes": ["Relaxed CdS: space group F-43m, 2 atoms in the primitive cell, 25.01 Å³ per atom, 4.80 g/cm³", "Neighbours: Cd has 4 S at 2.53 Å [CdS₄ tetrahedron]. S has 4 Cd at 2.53 Å.", "Formation energy: −0.795 eV per atom, from hcp Cd (space group P6_3/mmc) and orthorhombic S₈ (space group Fddd).", "Magnetism: no moments survive from a start with parallel spins.", "Band gap (r²SCAN+D3): 1.58 eV, direct, at Γ."]}, "run_times": {"this_calculation": ["r²SCAN+D3 single point, 2 runs (2 atoms): 3 s (9×9×9 k-mesh) and 6 s (6×6×6 k-mesh, spin-polarised) on 4 vCPUs (Intel Xeon).", "r²SCAN+D3 relaxation (2 atoms, 6×6×6 k-mesh, 4 steps): 8 s on 4 vCPUs (Intel Xeon).", "r²SCAN+D3 single point with band energies, 2 runs (2 atoms, 6×6×6 k-mesh): 2 s (bands at 2 k-points) and 4 s (bands at 45 k-points) on 4 vCPUs (Intel Xeon).", "s-dftd3, D3 dispersion energies at several volumes (2 atoms): 1 s on 4 vCPUs (AMD EPYC).", "Together these used 96 vCPU-seconds."]}}